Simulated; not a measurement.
{"formula": "Ag3Ga4", "space_group": "P-1", "property": "relaxed structure and formation energy", "method": {"name": "r²SCAN", "program": "dft", "known_error": "On alloys and other crystals with few anions or none in our tests, it missed measured formation enthalpies by 0.05 eV per atom and volumes by 1.5% on average. Its competing phases and elements may have used any of our builds. Put on one zero, their energies agreed within 0.13 meV per atom in nine of ten, but about one magnetic run in fifty ended in another state."}, "notes": ["The hull is built from a list of measured and predicted phases of these elements, in the same method. Most of those were relaxed by a learned potential and then loosely by DFT, which in a few left the potential's cell as it was.", "In our tests the cohesive energies of 22 transition metals missed by 0.4 eV per atom on average, and a compound carries its elements' errors in proportion.", "The states at the Fermi level are averaged over about 0.1 eV.", "A label such as Ag1 counts that element's sites, in the structure's order.", "The formation energy is relative to fcc Ag and α-Ga."], "caution": "Some of these results are doubtful; see the notes after them.", "values": {"formation_energy_eV_per_atom": 0.049, "energy_above_hull_meV_per_atom": 57, "cohesive_energy_eV_per_atom": 2.8, "band_gap_eV": 0.0, "states_at_fermi_level_per_eV_per_atom": 0.28, "unenhanced_sommerfeld_coefficient_mJ_per_K2_per_mol_of_atoms": 0.65, "density_g_per_cm3": 8.17, "volume_Å3_per_atom": 17.5, "magnetic_order": "none", "dimensions_of_bonding": 3, "is_polar": false, "nearest_neighbours_Å": {"Ga–Ga": 2.54, "Ag–Ga": 2.68}, "neighbours": {"Ag1": "6 Ga (2 at 2.74, 2 at 2.75 and 2 at 2.89 Å) and 6 Ag (2 at 2.90, 2 at 3.04 and 2 at 3.07 Å) [cuboctahedron]", "Ag2": "7 Ga at 2.68 to 3.02 Å and 4 Ag (2 at 2.90, 1 at 3.04 and 1 at 3.07 Å)", "Ga1": "5 Ga (1 at 2.54 and 4 at 2.90 to 3.00 Å) and 4 Ag (2 at 2.68, 1 at 2.88 and 1 at 3.02 Å)", "Ga2": "6 Ag at 2.73 to 2.95 Å and 6 Ga at 2.90 to 3.03 Å [cuboctahedron]"}, "lowest_mixture_of_other_formulas": [{"formula": "Ag3Ga", "space_group": "R3", "share_of_atoms": 0.571, "formation_energy_eV_per_atom": -0.014, "structure_is_by_analogy": true}, {"formula": "Ga", "share_of_atoms": 0.429}], "energy_above_that_mixture_meV_per_atom": 57}, "structure": {"cell": {"a": 2.896, "b": 4.763, "c": 9.443, "alpha": 88.43, "beta": 80.53, "gamma": 72.49}, "sites": [["Ag", "1a", 0, 0, 0], ["Ag", "2i", 0.5686, 0.1369, 0.7207], ["Ga", "2i", 0.6523, 0.2916, 0.4069], ["Ga", "2i", 0.216, 0.4363, 0.1373]], "relaxed_in": "r²SCAN", "before_relaxation": {"source": "a calculated one from the Alexandria database", "space_group": "P-1", "cell": {"a": 2.986, "b": 4.265, "c": 10.07, "alpha": 85.69, "beta": 82.29, "gamma": 84.86}, "sites": [["Ag", "1a", 0, 0, 0], ["Ag", "2i", 0.1608, 0.1492, 0.7082], ["Ga", "2i", 0.273, 0.2936, 0.4252], ["Ga", "2i", 0.4263, 0.4345, 0.1412]]}}, "notes_on_the_results": {"notes": ["DFT reaches this structure both by itself and after a learned potential has taken the relaxation's first steps. No distortion of lower symmetry was looked for, except any that an order of spins or orbitals brings, so the crystal may be unstable against one.", "The crystal's relaxation moved far from the starting structure.", "Another structure of this formula, one from Alexandria in space group P-1 too but with its atoms arranged differently, lies 19 meV per atom above the crystal.", "No lower state came from starting with parallel spins."]}, "run_times": {"relaxation_and_ground_state": ["The learned potential PET-MAD, first guess at the structure, which DFT may not use (7 atoms): 11 s on 4 vCPUs (AMD EPYC).", "r²SCAN single point, 3 runs (7 atoms): from 16 s (80 k-points, spin-polarised) to 17 s (288 k-points, light settings) on 4 vCPUs (AMD EPYC), summing to 50 s.", "r²SCAN single point, 3 runs (7 atoms): from 10 s (288 k-points, spin-polarised, light settings) to 14 s (792 k-points) on 16 vCPUs (AMD EPYC), summing to 34 s.", "r²SCAN relaxation, 4 runs (7 atoms): from 10 s (140 k-points, 7 steps) to 47 s (792 k-points, 10 steps) on 16 vCPUs (AMD EPYC), summing to 1.8 min.", "r²SCAN single point with band energies (7 atoms, 384 k-points, bands at 1,015 k-points): 19 s on 16 vCPUs (AMD EPYC).", "Together these used 47 vCPU-minutes."]}}